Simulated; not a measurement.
{"formula": "Na3PSe4", "space_group": "I-43m", "property": "relaxed structure and formation energy", "method": {"name": "r²SCAN", "program": "dft", "known_error": "On compounds other than oxides and halides in our tests, it missed measured formation enthalpies by 0.06 eV per atom and volumes by 1.6% on average. Its competing phases and elements may have used one too. Put on one zero, their energies agreed within 0.13 meV per atom in nine of ten, but about one magnetic run in fifty ended in another state."}, "notes": ["The hull is built from a list of measured and predicted phases of these elements, in the same method. Most of those were relaxed by a learned potential and then loosely by DFT, which in a few left the potential's cell as it was.", "The formation energy is relative to bcc Na, black P (measured enthalpies usually start from red P or else from white P, which lies higher) and trigonal Se.", "The gap in r²SCAN is typically 20 to 30% too narrow, by our tests."], "caution": "Some of these results are doubtful; see the notes after them.", "values": {"formation_energy_eV_per_atom": -0.909, "energy_above_hull_meV_per_atom": 0, "cohesive_energy_eV_per_atom": 3.0, "band_gap_eV": 1.53, "gap_is_direct": true, "least_direct_gap_eV": 1.53, "density_g_per_cm3": 3.54, "volume_Å3_per_atom": 24.38, "magnetic_order": "none", "dimensions_of_bonding": 3, "is_polar": false, "nearest_neighbours_Å": {"P–Se": 2.22, "Na–Se": 2.98}, "neighbours": {"Na": "8 Se (4 at 2.98 and 4 at 3.59 Å) [NaSe₈ triangular dodecahedron]", "P": "4 Se at 2.22 Å", "Se": "1 P at 2.22 Å and 6 Na (3 at 2.98 and 3 at 3.59 Å)"}, "shortest_distances_of_other_pairs_Å": {"Na–Na": 3.65, "Na–P": 3.65}, "lowest_mixture_of_other_formulas": [{"formula": "Na4P2Se6", "space_group": "C2/m", "share_of_atoms": 0.75, "formation_energy_eV_per_atom": -0.857, "structure_is_by_analogy": true}, {"formula": "Na2Se2", "space_group": "P6_3/mmc", "share_of_atoms": 0.25, "formation_energy_eV_per_atom": -0.997, "structure_is_from": "the Materials Project"}], "energy_above_that_mixture_meV_per_atom": -17}, "structure": {"cell": {"a": 7.306}, "sites": [["Na", "6b", 0, 0.5, 0.5], ["P", "2a", 0, 0, 0], ["Se", "8c", 0.1758, 0.1758, 0.1758]], "relaxed_in": "r²SCAN", "before_relaxation": {"source": "a calculated one from the Materials Project", "space_group": "I-43m", "cell": {"a": 7.274}, "sites": [["Na", "6b", 0, 0.5, 0.5], ["P", "2a", 0, 0, 0], ["Se", "8c", 0.1764, 0.1764, 0.1764]]}}, "measured": ["The measured activation energy for migration of its Na atoms is 0.21 eV, of conduction, which may include making the defects (quoted by Sorkin and Adams, Materials Advances, 2020)."], "notes_on_the_results": {"notes": ["A learned potential took the relaxation's first steps, and DFT finished it. Its relaxation looked for no distortion of lower symmetry, except any that an order of spins or orbitals brings. A separate calculation of its harmonic phonons, in the same method, gave an imaginary mode. That may mean that the crystal would distort at 0 K. These values are for the structure as given.", "Through its 8 Se, Na shares faces with 4 Na, edges with 8 Na and 2 P, and corners with 8 Na and 4 P. Through its 4 Se, P shares edges with 6 Na, and corners with 12 Na.", "Another structure of this formula, one built by analogy with a form of Na₃PS₄, in space group P-42_1c, lies 2 meV per atom below the crystal, which counts as a tie, and has nearly the same volume.", "The relaxed crystal is itself among the listed phases, one from the Materials Project, and the Materials Project or the COD lists a sample in its space group.", "No moments survive from a start with parallel spins.", "The band gap is direct, at H."]}, "run_times": {"relaxation_and_ground_state": ["r²SCAN single point, 2 runs (8 atoms): 13 s (4×4×4 k-mesh, spin-polarised) and 17 s (6×6×6 k-mesh) on 4 vCPUs.", "r²SCAN relaxation (8 atoms, 4×4×4 k-mesh, 3 steps): 17 s on 4 vCPUs (Intel Xeon).", "r²SCAN single point with band energies, 3 runs (8 atoms, 4×4×4 k-mesh): from 7 s (bands at 12 k-points) to 13 s (bands at 32 k-points) on 4 vCPUs (AMD EPYC), summing to 30 s.", "Together these used 5.1 vCPU-minutes."]}}